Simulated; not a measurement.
{"formula": "K2NiPd2O6", "space_group": "C2/m", "property": "band gap and magnetic moments under pressure", "method": {"name": "r²SCAN+U (U = 2.4 eV on Ni), from cells of slightly less and more volume with the shape and atoms relaxed, at 0 K", "program": "dft", "known_error": "In our tests of r²SCAN on nine mostly stiff crystals without moments, the gap's dE/d ln V was on average 1.0 eV from the measured one and its dE/dP 7 meV per GPa, though a soft crystal's error per GPa can be many times that, and those tests say nothing of a magnet's slopes."}, "notes": ["The remaining notes are on the crystal's structure and ground state.", "In our tests on oxides of divalent Mn or Ni, the gap in r²SCAN with a U was mostly too narrow, by up to 1.8 eV.", "r²SCAN+U can choose the wrong magnetic order, or give one to a crystal that really has none."], "structure": {"cell": {"a": 5.293, "b": 9.204, "c": 6.286, "beta": 105.52}, "sites": [["K", "4g", 0, 0.1638, 0], ["Ni", "2c", 0, 0, 0.5], ["Pd", "4h", 0, 0.334, 0.5], ["O", "4i", 0.2874, 0, 0.3305], ["O", "8j", 0.2238, 0.1711, 0.6684]], "relaxed_in": "r²SCAN+U (U = 2.4 eV on Ni)", "starting_structure": "a guess, made by putting other elements into another crystal's structure, and relaxing or resizing it with learned potentials"}, "values": {"gap_slope_with_pressure_meV_per_GPa": 18.7, "gap_slope_with_log_volume_eV": -1.72, "least_direct_gap_slope_with_log_volume_eV": -1.9, "log_moment_slope_with_log_volume": -0.02, "hydrostatic_bulk_modulus_GPa": 92.2}, "ground_state": {"method": "r²SCAN+U", "program": "dft", "energy_above_hull_meV_per_atom": 0, "band_gap_eV": 1.64, "magnetic_order": "antiferromagnetic"}, "notes_on_the_results": {"notes": ["With 2% less and more volume (steps of 0.02 in ln V), and the shape and atoms relaxed, in the same magnetic order, the pressure changes by +1.93 and −1.75 GPa, which is a bulk modulus of 92.2 GPa. Each 1% of volume changes a by 0.22%, b by 0.26% and c by 0.51%, and the angles too.", "The r²SCAN+U gap changes by +34 meV when squeezed and by −35 meV when stretched, so dE/d ln V is −1.72 eV and dE/dP is 18.7 meV per GPa.", "The least direct gap changes by +38 meV when squeezed and by −38 meV when stretched, so its dE/d ln V is −1.90 eV and its dE/dP is 20.7 meV per GPa.", "The integral of the spin density's size, which is 0.19 μB per atom, changes by +0.04% when squeezed and by −0.04% when stretched, so d ln m/d ln V is −0.02."]}, "run_times": {"this_property": ["r²SCAN+U relaxation in a fixed cell, 9 runs (22 atoms, 144 k-points, spin-polarised): from 31 s (1 step) to 2.3 min (4 steps) on 16 vCPUs (Intel Xeon), summing to 11 min.", "r²SCAN+U single point with band energies, 3 runs (22 atoms, 144 k-points, spin-polarised): from 58 s (bands at 85 k-points) to 1.9 min (bands at 71 k-points) on 16 vCPUs (Intel Xeon), summing to 4.4 min.", "Together these used 4.1 vCPU-hours."]}}